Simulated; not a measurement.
{"formula": "AgAlSi2O6", "space_group": "C2/c", "property": "Bader charges", "method": {"name": "r²SCAN, with Bader's analysis of the density", "program": "our DFT code", "known_error": "In our tests on over 100 crystals, our DFT code's and VASP's mean charges of an element differed by 0.01 e in the median, and by about 0.3 e at most, in perchlorates, where our DFT code's match a calculation with all the electrons."}, "notes": ["Sites are numbered by element in the order of the structure's list, and are given only where an element's atoms differ by 0.05 e or more.", "A Bader charge is not an oxidation state: in a salt it's usually smaller, and in an alloy it also counts how the atoms share the space.", "Our own script averages the atoms' charges, and gives any maximum of the density on a bond between two like atoms of a non-metal or metalloid to those atoms.", "The remaining notes are on the crystal's structure and ground state.", "r²SCAN puts Cu's and Ag's filled d levels too high, so such a compound's gap is typically 0.8 to 1.5 eV too narrow, and can close."], "structure": {"cell": {"a": 9.943, "b": 10.891, "c": 5.254, "beta": 113.27}, "sites": [["Ag", "4e", 0, 0.093, 0.25], ["Al", "4e", 0, 0.7737, 0.25], ["Si", "8f", 0.2013, 0.4184, 0.1791], ["O", "8f", 0.0925, 0.3061, 0.0517], ["O", "8f", 0.1272, 0.125, 0.7018], ["O", "8f", 0.1775, 0.4773, 0.4426]], "relaxed_in": "r²SCAN", "starting_structure": "a calculated one from the Alexandria database"}, "values": {"mean_charges_e": {"Ag": 0.68, "Al": 2.59, "Si": 3.35, "O": -1.66}, "charges_of_unlike_sites_e": {"O1": -1.68, "O2": -1.62, "O3": -1.69}, "mean_basin_volumes_Å3": {"Ag": 19.6, "Al": 3.5, "Si": 2.8, "O": 17.0}}, "ground_state": {"method": "r²SCAN", "program": "our DFT code", "energy_above_hull_meV_per_atom": 45, "magnetic_order": "none"}, "run_times": {"this_property": ["Our DFT code, r²SCAN single point with Bader charges (20 atoms, 168 k-points): 12 s on 16 vCPUs (AMD EPYC)."]}}